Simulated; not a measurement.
{"series": "A free film of a compound in the phase polar orthorhombic (Pca2₁) with (101) faces, 8 layers of cations thick, at its crystal's own lattice, with 1 × (NH3 taken up) on each face of the cell", "what_changes": "the compound", "about": "These values are gathered from the members' own records, and the series may have further members that aren't given here. A pair of members is compared in the methods that have both. The methods disagree on it if two put it in opposite orders, each by more than any stated margin, and it's otherwise too close to tell if one is within that margin. Signs are counted likewise. A percentage is null where the mean size is within the margin. Agreement between methods doesn't show that they're right.", "quantities": [{"quantity": "the film's energy over the compound's usual crystal, against free NH3 at 0 K, in meV per cation", "methods_and_checks": ["Single points, in VASP unless another code is named, on r²SCAN+rVV10 structures that the learned potential PET-MAD searched, at 0 K with static nuclei. One-shot HSE06 is HSE06's energy and levels on r²SCAN+rVV10's orbitals, without self-consistency. r²SCAN+rVV10's adsorption energies of water, with no vibrations, against 10 heats measured on oxides' powders: 39% off on average (our mark is 25%), and 10 are too large in size; the changes between them are 59% off (mark 50%), and 26 of 33 go the right way. This missed our marks. r²SCAN+rVV10's adsorption energies of water and ammonia, with no vibrations, against 6 from thermal desorption off single faces of TiO2 and MgO: 24% off on average (our mark is 25%), and 5 are too large in size; the changes between them are 40% off (mark 50%), and 6 of 6 go the right way. This met our marks. r²SCAN+rVV10's surface energies with water, against 7 measured on powders: 62% off on average (our mark is 25%), and 0 are too large in size; the changes between them are 92% off (mark 50%), and 13 of 17 go the right way. This missed our marks. A search with twice the effort, from another seed, found a lower form, by over 0.02 J/m², in 3 of 34 films with an ending or moved ions that keep their phase. The largest gain was 0.09 J/m², or 8% of their mean surface energy. The records give the forms so found, but a film with no such start may have missed as much."], "members": [{"member": "HfO2", "note": "A film that we count as having left this phase is 0.04 J/m² lower in r²SCAN+rVV10. Its faces have over 11 μC/cm² of uncancelled charge. The bare film that its change counts from is only metastable, 0.27 J/m² over one that has left the phase, in r²SCAN+rVV10.", "r²SCAN+rVV10": 480.9, "r²SCAN": 438.0, "PBEsol": 409.8, "LDA": 425.6, "one-shot HSE06": 410.7}, {"member": "ZrO2", "note": "A film that we count as having left this phase is 0.17 J/m² lower in r²SCAN+rVV10. Its faces have over 11 μC/cm² of uncancelled charge. Any faces with which it leaves its phase are passed over, so its faces needn't be those that it has at other thicknesses. The bare film that its change counts from is only metastable, 0.24 J/m² over one that has left the phase, in r²SCAN+rVV10.", "r²SCAN+rVV10": 457.8, "r²SCAN": 418.3, "PBEsol": 398.1, "LDA": 414.0, "one-shot HSE06": 400.9}, {"member": "Hf0.5Zr0.5O2", "note": "A film that we count as having left this phase is 0.09 J/m² lower in r²SCAN+rVV10. Its faces have over 11 μC/cm² of uncancelled charge. The bare film that its change counts from is only metastable, 0.21 J/m² over one that has left the phase, in r²SCAN+rVV10.", "r²SCAN+rVV10": 453.3, "r²SCAN": 412.6, "PBEsol": 388.6, "LDA": 402.4, "one-shot HSE06": 390.4}], "agreement": {"margin": 3.0, "all methods": {"on_each_member's_sign": {"agree": 3, "disagree": 0}, "on_each_pair's_order": {"agree": 3, "disagree": 0}}, "r²SCAN against r²SCAN+rVV10": {"on_each_member's_sign": {"agree": 3, "disagree": 0}, "on_each_pair's_order": {"agree": 3, "disagree": 0}, "mean_difference": -41.0, "mean_absolute_difference_as_percent_of_the_mean_size": 8.8, "mean_absolute_difference_in_changes_between_members_as_percent_of_their_mean_size": 12.3}, "PBEsol against r²SCAN+rVV10": {"on_each_member's_sign": {"agree": 3, "disagree": 0}, "on_each_pair's_order": {"agree": 3, "disagree": 0}, "mean_difference": -65.2, "mean_absolute_difference_as_percent_of_the_mean_size": 14.0, "mean_absolute_difference_in_changes_between_members_as_percent_of_their_mean_size": 41.3}, "LDA against r²SCAN+rVV10": {"on_each_member's_sign": {"agree": 3, "disagree": 0}, "on_each_pair's_order": {"agree": 3, "disagree": 0}, "mean_difference": -50.0, "mean_absolute_difference_as_percent_of_the_mean_size": 10.8, "mean_absolute_difference_in_changes_between_members_as_percent_of_their_mean_size": 41.7}, "one-shot HSE06 against r²SCAN+rVV10": {"on_each_member's_sign": {"agree": 3, "disagree": 0}, "on_each_pair's_order": {"agree": 3, "disagree": 0}, "mean_difference": -63.3, "mean_absolute_difference_as_percent_of_the_mean_size": 13.6, "mean_absolute_difference_in_changes_between_members_as_percent_of_their_mean_size": 48.2}}}, {"quantity": "the film's gap, in eV", "methods_and_checks": ["Single points, in VASP unless another code is named, on r²SCAN+rVV10 structures that the learned potential PET-MAD searched, at 0 K with static nuclei. One-shot HSE06 is HSE06's energy and levels on r²SCAN+rVV10's orbitals, without self-consistency. The crystals' ionisation energies in HSE06, one-shot or self-consistent, against 9 from photoemission on oxides and GaN: 7% off on average (our mark is 10%), and 3 are too large in size; the changes between them are 71% off (mark 50%), and 24 of 27 go the right way. This missed our marks. A search with twice the effort, from another seed, found a lower form, by over 0.02 J/m², in 3 of 34 films with an ending or moved ions that keep their phase. The largest gain was 0.09 J/m², or 8% of their mean surface energy. The records give the forms so found, but a film with no such start may have missed as much. With hydrogen on the faces, the levels depend on which of several nearly tied arrangements is lowest. In 33 of our first 94 watered films with several forms, those within 0.1 eV of each other differed by over 0.5 eV in the vacuum's step, and by up to 1.9 eV, or 30% of an ionisation energy. One-shot gaps are wider than self-consistent ones by 10% in TiO2, 32% in CeO2, and within 5% of them in our other compounds that had both."], "members": [{"member": "HfO2", "note": "A film that we count as having left this phase is 0.04 J/m² lower in r²SCAN+rVV10. Its faces have over 11 μC/cm² of uncancelled charge. The bare film that its change counts from is only metastable, 0.27 J/m² over one that has left the phase, in r²SCAN+rVV10.", "r²SCAN+rVV10": 2.4, "one-shot HSE06": 3.31}, {"member": "ZrO2", "note": "A film that we count as having left this phase is 0.17 J/m² lower in r²SCAN+rVV10. Its faces have over 11 μC/cm² of uncancelled charge. Any faces with which it leaves its phase are passed over, so its faces needn't be those that it has at other thicknesses. The bare film that its change counts from is only metastable, 0.24 J/m² over one that has left the phase, in r²SCAN+rVV10.", "r²SCAN+rVV10": 2.74, "one-shot HSE06": 3.87}, {"member": "Hf0.5Zr0.5O2", "note": "A film that we count as having left this phase is 0.09 J/m² lower in r²SCAN+rVV10. Its faces have over 11 μC/cm² of uncancelled charge. The bare film that its change counts from is only metastable, 0.21 J/m² over one that has left the phase, in r²SCAN+rVV10.", "r²SCAN+rVV10": 2.56, "one-shot HSE06": 3.65}], "agreement": {"margin": 0.05, "one-shot HSE06 against r²SCAN+rVV10": {"on_each_member's_sign": {"agree": 3, "disagree": 0}, "on_each_pair's_order": {"agree": 3, "disagree": 0}, "mean_difference": 1.04, "mean_absolute_difference_as_percent_of_the_mean_size": 40.6, "mean_absolute_difference_in_changes_between_members_as_percent_of_their_mean_size": 64.7}}}, {"quantity": "the energy of the change from the bare film, against free NH3 at 0 K, in eV for each (NH3 taken up)", "methods_and_checks": ["Single points, in VASP unless another code is named, on r²SCAN+rVV10 structures that the learned potential PET-MAD searched, at 0 K with static nuclei. One-shot HSE06 is HSE06's energy and levels on r²SCAN+rVV10's orbitals, without self-consistency. r²SCAN+rVV10's adsorption energies of water, with no vibrations, against 10 heats measured on oxides' powders: 39% off on average (our mark is 25%), and 10 are too large in size; the changes between them are 59% off (mark 50%), and 26 of 33 go the right way. This missed our marks. r²SCAN+rVV10's adsorption energies of water and ammonia, with no vibrations, against 6 from thermal desorption off single faces of TiO2 and MgO: 24% off on average (our mark is 25%), and 5 are too large in size; the changes between them are 40% off (mark 50%), and 6 of 6 go the right way. This met our marks. r²SCAN+rVV10's surface energies with water, against 7 measured on powders: 62% off on average (our mark is 25%), and 0 are too large in size; the changes between them are 92% off (mark 50%), and 13 of 17 go the right way. This missed our marks. A search with twice the effort, from another seed, found a lower form, by over 0.02 J/m², in 3 of 34 films with an ending or moved ions that keep their phase. The largest gain was 0.09 J/m², or 8% of their mean surface energy. The records give the forms so found, but a film with no such start may have missed as much."], "members": [{"member": "HfO2", "note": "A film that we count as having left this phase is 0.04 J/m² lower in r²SCAN+rVV10. Its faces have over 11 μC/cm² of uncancelled charge. The bare film that its change counts from is only metastable, 0.27 J/m² over one that has left the phase, in r²SCAN+rVV10.", "r²SCAN+rVV10": -1.894, "r²SCAN": -1.756, "PBEsol": -1.676, "LDA": -1.995, "one-shot HSE06": -1.677}, {"member": "ZrO2", "note": "A film that we count as having left this phase is 0.17 J/m² lower in r²SCAN+rVV10. Its faces have over 11 μC/cm² of uncancelled charge. Any faces with which it leaves its phase are passed over, so its faces needn't be those that it has at other thicknesses. The bare film that its change counts from is only metastable, 0.24 J/m² over one that has left the phase, in r²SCAN+rVV10.", "r²SCAN+rVV10": -1.576, "r²SCAN": -1.453, "PBEsol": -1.362, "LDA": -1.69, "one-shot HSE06": -1.412}, {"member": "Hf0.5Zr0.5O2", "note": "A film that we count as having left this phase is 0.09 J/m² lower in r²SCAN+rVV10. Its faces have over 11 μC/cm² of uncancelled charge. The bare film that its change counts from is only metastable, 0.21 J/m² over one that has left the phase, in r²SCAN+rVV10.", "r²SCAN+rVV10": -1.753, "r²SCAN": -1.618, "PBEsol": -1.541, "LDA": -1.85, "one-shot HSE06": -1.547}], "agreement": {"margin": 0.03, "all methods": {"on_each_member's_sign": {"agree": 3, "disagree": 0}, "on_each_pair's_order": {"agree": 3, "disagree": 0}}, "r²SCAN against r²SCAN+rVV10": {"on_each_member's_sign": {"agree": 3, "disagree": 0}, "on_each_pair's_order": {"agree": 3, "disagree": 0}, "mean_difference": 0.132, "mean_absolute_difference_as_percent_of_the_mean_size": 7.6, "mean_absolute_difference_in_changes_between_members_as_percent_of_their_mean_size": 4.7}, "PBEsol against r²SCAN+rVV10": {"on_each_member's_sign": {"agree": 3, "disagree": 0}, "on_each_pair's_order": {"agree": 3, "disagree": 0}, "mean_difference": 0.215, "mean_absolute_difference_as_percent_of_the_mean_size": 12.3, "mean_absolute_difference_in_changes_between_members_as_percent_of_their_mean_size": 1.9}, "LDA against r²SCAN+rVV10": {"on_each_member's_sign": {"agree": 3, "disagree": 0}, "on_each_pair's_order": {"agree": 3, "disagree": 0}, "mean_difference": -0.104, "mean_absolute_difference_as_percent_of_the_mean_size": 6.0, "mean_absolute_difference_in_changes_between_members_as_percent_of_their_mean_size": 5.3}, "one-shot HSE06 against r²SCAN+rVV10": {"on_each_member's_sign": {"agree": 3, "disagree": 0}, "on_each_pair's_order": {"agree": 3, "disagree": 0}, "mean_difference": 0.196, "mean_absolute_difference_as_percent_of_the_mean_size": 11.2, "mean_absolute_difference_in_changes_between_members_as_percent_of_their_mean_size": 16.7}}}, {"quantity": "the vacuum's level beside the polarisation's negative face, over that beside its positive one, in eV", "methods_and_checks": ["Single points, in VASP unless another code is named, on r²SCAN+rVV10 structures that the learned potential PET-MAD searched, at 0 K with static nuclei. One-shot HSE06 is HSE06's energy and levels on r²SCAN+rVV10's orbitals, without self-consistency. It hasn't been checked against measurements. A search with twice the effort, from another seed, found a lower form, by over 0.02 J/m², in 3 of 34 films with an ending or moved ions that keep their phase. The largest gain was 0.09 J/m², or 8% of their mean surface energy. The records give the forms so found, but a film with no such start may have missed as much. With hydrogen on the faces, the levels depend on which of several nearly tied arrangements is lowest. In 33 of our first 94 watered films with several forms, those within 0.1 eV of each other differed by over 0.5 eV in the vacuum's step, and by up to 1.9 eV, or 30% of an ionisation energy."], "members": [{"member": "HfO2", "note": "A film that we count as having left this phase is 0.04 J/m² lower in r²SCAN+rVV10. Its faces have over 11 μC/cm² of uncancelled charge. The bare film that its change counts from is only metastable, 0.27 J/m² over one that has left the phase, in r²SCAN+rVV10.", "r²SCAN+rVV10": 2.24, "r²SCAN": 2.25, "PBEsol": 2.03, "LDA": 1.99}, {"member": "ZrO2", "note": "A film that we count as having left this phase is 0.17 J/m² lower in r²SCAN+rVV10. Its faces have over 11 μC/cm² of uncancelled charge. Any faces with which it leaves its phase are passed over, so its faces needn't be those that it has at other thicknesses. The bare film that its change counts from is only metastable, 0.24 J/m² over one that has left the phase, in r²SCAN+rVV10.", "r²SCAN+rVV10": 1.27, "r²SCAN": 1.28, "PBEsol": 1.16, "LDA": 1.17}, {"member": "Hf0.5Zr0.5O2", "note": "A film that we count as having left this phase is 0.09 J/m² lower in r²SCAN+rVV10. Its faces have over 11 μC/cm² of uncancelled charge. The bare film that its change counts from is only metastable, 0.21 J/m² over one that has left the phase, in r²SCAN+rVV10.", "r²SCAN+rVV10": 1.88, "r²SCAN": 1.89, "PBEsol": 1.7, "LDA": 1.69}], "agreement": {"margin": 0.05, "all methods": {"on_each_member's_sign": {"agree": 3, "disagree": 0}, "on_each_pair's_order": {"agree": 3, "disagree": 0}}, "r²SCAN against r²SCAN+rVV10": {"on_each_member's_sign": {"agree": 3, "disagree": 0}, "on_each_pair's_order": {"agree": 3, "disagree": 0}, "mean_difference": 0.01, "mean_absolute_difference_as_percent_of_the_mean_size": 0.6, "mean_absolute_difference_in_changes_between_members_as_percent_of_their_mean_size": 0.0}, "PBEsol against r²SCAN+rVV10": {"on_each_member's_sign": {"agree": 3, "disagree": 0}, "on_each_pair's_order": {"agree": 3, "disagree": 0}, "mean_difference": -0.167, "mean_absolute_difference_as_percent_of_the_mean_size": 9.3, "mean_absolute_difference_in_changes_between_members_as_percent_of_their_mean_size": 10.3}, "LDA against r²SCAN+rVV10": {"on_each_member's_sign": {"agree": 3, "disagree": 0}, "on_each_pair's_order": {"agree": 3, "disagree": 0}, "mean_difference": -0.18, "mean_absolute_difference_as_percent_of_the_mean_size": 10.0, "mean_absolute_difference_in_changes_between_members_as_percent_of_their_mean_size": 15.5}}}, {"quantity": "the polar shift in the film's middle, as a percentage of the crystal's", "methods_and_checks": ["Single points, in VASP unless another code is named, on r²SCAN+rVV10 structures that the learned potential PET-MAD searched, at 0 K with static nuclei. One-shot HSE06 is HSE06's energy and levels on r²SCAN+rVV10's orbitals, without self-consistency. It hasn't been checked against measurements. A search with twice the effort, from another seed, found a lower form, by over 0.02 J/m², in 3 of 34 films with an ending or moved ions that keep their phase. The largest gain was 0.09 J/m², or 8% of their mean surface energy. The records give the forms so found, but a film with no such start may have missed as much. With hydrogen on the faces, the levels depend on which of several nearly tied arrangements is lowest. In 33 of our first 94 watered films with several forms, those within 0.1 eV of each other differed by over 0.5 eV in the vacuum's step, and by up to 1.9 eV, or 30% of an ionisation energy."], "members": [{"member": "HfO2", "note": "A film that we count as having left this phase is 0.04 J/m² lower in r²SCAN+rVV10. Its faces have over 11 μC/cm² of uncancelled charge. The bare film that its change counts from is only metastable, 0.27 J/m² over one that has left the phase, in r²SCAN+rVV10.", "r²SCAN+rVV10": 51.0}, {"member": "ZrO2", "note": "A film that we count as having left this phase is 0.17 J/m² lower in r²SCAN+rVV10. Its faces have over 11 μC/cm² of uncancelled charge. Any faces with which it leaves its phase are passed over, so its faces needn't be those that it has at other thicknesses. The bare film that its change counts from is only metastable, 0.24 J/m² over one that has left the phase, in r²SCAN+rVV10.", "r²SCAN+rVV10": 31.0}, {"member": "Hf0.5Zr0.5O2", "note": "A film that we count as having left this phase is 0.09 J/m² lower in r²SCAN+rVV10. Its faces have over 11 μC/cm² of uncancelled charge. The bare film that its change counts from is only metastable, 0.21 J/m² over one that has left the phase, in r²SCAN+rVV10.", "r²SCAN+rVV10": 51.0}]}]}